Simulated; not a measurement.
{"formula": "Cr2Se3S", "space_group": "P3m1", "property": "a calculation that gave no result", "of": {"calculation": "spin-polarised G₀W₀", "settings": {"start": "HSE06"}}, "method": {"name": "spin-polarised G₀W₀, for the crystal as relaxed in r²SCAN+rVV10", "program": "VASP 6.6.1"}, "notes": ["The remaining notes are on the crystal's structure and ground state.", "r²SCAN+rVV10 can choose the wrong magnetic order, or give one to a crystal that really has none."], "caution": "The crystal's structure or ground state is in some doubt; see the notes after the results.", "structure": {"cell": {"a": 3.259, "c": 12.705}, "sites": [["Cr", "1a", 0, 0, 0], ["Cr", "1a", 0, 0, 0.4841], ["Se", "1b", "1/3", "2/3", 0.1244], ["Se", "1b", "1/3", "2/3", 0.8756], ["Se", "1c", "2/3", "1/3", 0.6109], ["S", "1c", "2/3", "1/3", 0.3748]], "relaxed_in": "r²SCAN+rVV10", "starting_structure": "a calculated one from the Open Quantum Materials Database"}, "ground_state": {"method": "r²SCAN+rVV10", "program": "our DFT code", "energy_above_hull_meV_per_atom": 182, "magnetic_order": "antiferromagnetic"}, "notes_on_the_results": {"notes": ["In so large a cell the basis's effect is found with parallel spins, and with those r²SCAN+U left no gap.", "The remaining notes are on the crystal's structure and ground state.", "A non-collinear magnetic order, of which none was calculated, is likely to be lower.", "In its magnetic order, a distortion strains the crystal by up to 0.8% and shifts atoms by up to 0.02 Å, which is averaged out in the structure that is given.", "Calculated moments can open a gap as narrow as this crystal's in one that is really a metal, as r²SCAN's do in TaSe₂, though a real gap may also be wider."]}, "run_times": {"this_calculation": ["VASP, ground state for G₀W₀, unfinished (6 atoms, 4 k-points): 8.3 min on 16 vCPUs (AMD EPYC)."]}}